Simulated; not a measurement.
{"formula": "MgNi4P2", "space_group": "P4_2/mnm", "property": "electric field gradients and quadrupole couplings", "method": {"name": "r²SCAN", "program": "our DFT code", "known_error": "In our tests on 74 crystals, 83 quadrupole couplings of various elements lay typically 10% from the measured ones, and within 25% four times in five, though small ones can be far off."}, "notes": ["The gradients are for atoms at rest. Vzz is the tensor's principal value of largest size. A coupling is the size of eQVzz/h, for the isotope's tabulated quadrupole moment Q (Stone, IAEA, INDC(NDS)-0833, 2021).", "The gradient at Ni is less sure than the known error says. In our repeats of gradients over 0.3 × 10²¹ V/m² that passed our other checks, our DFT code's and VASP's sizes differed by over a quarter at 17 of 48 sites of Ni and 12 of 44 of Ir, against 4% of all others."], "caution": "Some of these results are doubtful; see the notes after them.", "values": {"sites": {"Mg": {"Vzz_1e21_V_per_m2": -1.22, "asymmetry": 0.88, "Vzz_axis": "at right angles to c (towards a neighbouring P)", "isotope": "25Mg", "quadrupole_coupling_size_MHz": 5.87, "highest_NQR_line_MHz": 1.59}, "Ni": {"Vzz_1e21_V_per_m2": -2.23, "asymmetry": 0.09, "isotope": "61Ni", "quadrupole_coupling_size_MHz": 8.75, "highest_NQR_line_MHz": 4.38}, "P": {"Vzz_1e21_V_per_m2": 2.5, "asymmetry": 0.19}}}, "structure": {"cell": {"a": 6.974, "c": 3.462}, "sites": [["Mg", "2a", 0, 0, 0], ["Ni", "8i", 0.1764, 0.5724, 0], ["P", "4f", 0.2692, 0.2692, 0]], "relaxed_in": "r²SCAN", "starting_structure": "a calculated one, made by putting other elements into a structure from the Materials Project or the Crystallography Open Database and relaxing it with the learned potential PET-OMat"}, "ground_state": {"method": "r²SCAN", "program": "our DFT code", "energy_above_hull_meV_per_atom": 0, "magnetic_order": "none"}, "notes_on_the_results": {"notes": ["At Ni and P, a coarser mesh of k-points may change the gradient by up to a quarter, or by 0.04 × 10²¹ V/m² where it is small.", "Where the asymmetry is near 1, Vzz's sign and axis say little."]}, "run_times": {"this_property": ["Our DFT code, r²SCAN single point with electric field gradients (14 atoms, 1,152 k-points): 13 s on 16 vCPUs (AMD EPYC).", "Our DFT code, r²SCAN single point with electric field gradients (14 atoms, 504 k-points): 24 s on 4 vCPUs (AMD EPYC).", "Together these used 5.1 vCPU-minutes."]}}